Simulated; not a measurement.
{"formula": "RbAg5F8", "space_group": "C2/m", "property": "Bader charges", "method": {"name": "r²SCAN, with Bader's analysis of the density", "program": "our DFT code", "known_error": "In our tests on over 100 crystals, our DFT code's and VASP's mean charges of an element differed by 0.01 e in the median, and by about 0.3 e at most, in perchlorates, where our DFT code's match a calculation with all the electrons."}, "notes": ["Sites are numbered by element in the order of the structure's list, and are given only where an element's atoms differ by 0.05 e or more.", "A Bader charge is not an oxidation state: in a salt it's usually smaller, and in an alloy it also counts how the atoms share the space.", "Our own script averages the atoms' charges, and gives any maximum of the density on a bond between two like atoms of a non-metal or metalloid to those atoms.", "Electrons between the atoms, as in an electride, count as an atom's unless the density has a maximum there.", "The remaining notes are on the crystal's structure and ground state.", "Without a U, r²SCAN can turn an insulating oxide or halide with moments into a metal.", "r²SCAN can give a metal moments that are too large, or that the real one lacks, and can choose the wrong order."], "caution": "The crystal's structure or ground state is in some doubt; see the notes after the results.", "values": {"mean_charges_e": {"Rb": 0.92, "Ag": 0.95, "F": -0.71}, "charges_of_unlike_sites_e": {"Ag1": 0.89, "Ag2": 0.91, "Ag3": 1.02}, "mean_basin_volumes_Å3": {"Rb": 24.9, "Ag": 16.5, "F": 13.4}}, "structure": {"cell": {"a": 14.942, "b": 3.555, "c": 8.613, "beta": 110.06}, "sites": [["Rb", "2a", 0, 0, 0], ["Ag", "2d", 0, 0.5, 0.5], ["Ag", "4i", 0.1503, 0, 0.4352], ["Ag", "4i", 0.1997, 0, 0.8265], ["F", "4i", 0.0514, 0, 0.6772], ["F", "4i", 0.3033, 0, 0.3757], ["F", "4i", 0.3382, 0, 0.0152], ["F", "4i", 0.3965, 0, 0.7235]], "relaxed_in": "r²SCAN", "starting_structure": "a calculated one from the Alexandria database"}, "ground_state": {"method": "r²SCAN", "program": "our DFT code", "energy_above_hull_meV_per_atom": 59, "magnetic_order": "ferromagnetic", "kind_of_order_is_decided_in_this_method": false}, "notes_on_the_results": {"notes": ["The remaining notes are on the crystal's structure and ground state.", "The magnetic order is undecided, since the lowest states are too close to rank with confidence.", "The ground state's Fermi level lies about 0.3 eV below a gap of about 1.4 eV, with 2 holes between them for every 14 atoms."]}, "run_times": {"this_property": ["Our DFT code, r²SCAN single point with Bader charges (14 atoms, 450 k-points, spin-polarised): 96 s on 16 vCPUs (Intel Xeon)."]}}